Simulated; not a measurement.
{"formula": "Mg4PtAu3", "space_group": "P4/mmm", "property": "relaxed structure and formation energy", "method": {"name": "r²SCAN", "program": "dft", "known_error": "On alloys and other crystals with few anions or none in our tests, it missed measured formation enthalpies by 0.05 eV per atom and volumes by 1.5% on average. Its competing phases and elements may have used any of our builds. Put on one zero, their energies agreed within 0.13 meV per atom in nine of ten, but about one magnetic run in fifty ended in another state."}, "notes": ["A learned potential took the relaxation's first steps, and DFT finished it. No distortion of lower symmetry was looked for, except any that an order of spins or orbitals brings, so the crystal may be unstable against one.", "The values with spin–orbit coupling rest on a further run, with no atom moved. All the others leave it out.", "The hull is built from a list of measured and predicted phases of these elements, in the same method. Most of those were relaxed by a learned potential and then loosely by DFT, which in a few left the potential's cell as it was.", "In our tests the cohesive energies of 22 transition metals missed by 0.4 eV per atom on average, and a compound carries its elements' errors in proportion.", "The states at the Fermi level are averaged over about 0.1 eV.", "A label such as Mg1 counts that element's sites, in the structure's order.", "The formation energy is relative to hcp Mg, fcc Pt and fcc Au.", "Our list of phases has no other structure of this formula, so none was compared."], "values": {"formation_energy_eV_per_atom": -0.679, "energy_above_hull_meV_per_atom": 7, "cohesive_energy_eV_per_atom": 3.53, "band_gap_eV": 0.0, "states_at_fermi_level_per_eV_per_atom": 0.27, "unenhanced_sommerfeld_coefficient_mJ_per_K2_per_mol_of_atoms": 0.64, "density_g_per_cm3": 10.8, "volume_Å3_per_atom": 16.98, "magnetic_order": "none", "formation_energy_with_spin_orbit_eV_per_atom": -0.673, "band_gap_with_spin_orbit_eV": 0.0, "states_at_fermi_level_with_spin_orbit_per_eV_per_atom": 0.28, "dimensions_of_bonding": 3, "is_polar": false, "nearest_neighbours_Å": {"Mg–Pt": 2.74, "Mg–Au": 2.83}, "neighbours": {"Mg1": "4 Pt at 2.74 Å, 4 Au at 2.83 Å and 6 Mg (1 at 3.00, 4 at 3.24 and 1 at 3.32 Å)", "Mg2": "8 Au at 2.83 Å and 6 Mg (4 at 3.24, 1 at 3.32 and 1 at 3.33 Å)", "Pt": "8 Mg at 2.74 Å and 2 Au at 3.16 Å", "Au1": "8 Mg at 2.83 Å and 6 Au (4 at 3.24 and 2 at 3.33 Å)", "Au2": "8 Mg at 2.83 Å, 1 Pt at 3.16 Å and 5 Au (4 at 3.24 and 1 at 3.33 Å)"}, "shortest_distances_of_other_pairs_Å": {"Pt–Pt": 3.24}, "lowest_mixture_of_other_formulas": [{"formula": "MgAu", "space_group": "Pm-3m", "share_of_atoms": 0.75, "formation_energy_eV_per_atom": -0.61, "structure_is_from": "the Materials Project"}, {"formula": "MgPt", "space_group": "P4/mmm", "share_of_atoms": 0.25, "formation_energy_eV_per_atom": -0.912, "structure_is_by_analogy": true}], "energy_above_that_mixture_meV_per_atom": 7}, "structure": {"cell": {"a": 3.236, "c": 12.974}, "sites": [["Mg", "2g", 0, 0, 0.1158], ["Mg", "2g", 0, 0, 0.3718], ["Pt", "1c", 0.5, 0.5, 0], ["Au", "1d", 0.5, 0.5, 0.5], ["Au", "2h", 0.5, 0.5, 0.2436]], "relaxed_in": "r²SCAN", "before_relaxation": {"source": "a calculated one from the Alexandria database", "space_group": "P4/mmm", "cell": {"a": 3.189, "c": 13.765}, "sites": [["Mg", "2g", 0, 0, 0.1154], ["Mg", "2g", 0, 0, 0.3725], ["Pt", "1c", 0.5, 0.5, 0], ["Au", "1d", 0.5, 0.5, 0.5], ["Au", "2h", 0.5, 0.5, 0.2447]]}}, "notes_on_the_results": {"notes": ["No lower state came from starting with parallel or opposed spins."]}, "run_times": {"relaxation_and_ground_state": ["The learned potential PET-MAD, first guess at the structure, which DFT may not use (8 atoms): 18 s on 4 vCPUs (AMD EPYC).", "r²SCAN single point, 9 runs: from 8 s (8 atoms, 256 k-points, light settings) to 25 s (16 atoms, 128 k-points, spin-polarised, light settings) on 4 vCPUs (AMD EPYC), summing to 2.4 min.", "r²SCAN single point (16 atoms, 128 k-points, spin-polarised, light settings): 12 s on 16 vCPUs (AMD EPYC).", "r²SCAN relaxation (8 atoms, 256 k-points, 6 steps): 19 s on 4 vCPUs (AMD EPYC).", "r²SCAN relaxation (8 atoms, 676 k-points, 5 steps): 13 s on 16 vCPUs (AMD EPYC).", "r²SCAN single point with band energies (8 atoms, 324 k-points, bands at 175 k-points): 18 s on 4 vCPUs (AMD EPYC).", "r²SCAN single point with density of states (8 atoms, 243 k-points, 1,944-point k-mesh for the density of states): 14 s on 4 vCPUs (AMD EPYC).", "r²SCAN+SOC single point with density of states (8 atoms, 243 k-points, 1,944-point k-mesh for the density of states): 23 s on 16 vCPUs (AMD EPYC).", "Together these used 27 vCPU-minutes."]}}